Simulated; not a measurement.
{"formula": "Tl2AgCrI6", "space_group": "R3", "property": "relaxed structure and formation energy", "method": {"name": "r²SCAN+U+rVV10 (U = 1 eV on Cr)", "program": "our DFT code", "known_error": "On oxides and halides with a U in our tests, it missed measured formation enthalpies by 0.03 eV per atom and volumes by 2% on average. Its competing phases and elements may have used any of our builds. Put on one zero, their energies agreed within 0.13 meV per atom in nine of ten, but about one magnetic run in fifty ended in another state."}, "notes": ["A learned potential took the relaxation's first steps, and DFT finished it. No distortion of lower symmetry was looked for, except any that an order of spins or orbitals brings, so the crystal may be unstable against one.", "The values with spin–orbit coupling rest on a further run, with no atom moved and the spins started along c. All the others leave it out. In our tests on six compounds, our DFT code and VASP differed by 0.01 eV per atom on average in the coupling's effect on the formation energy.", "The hull is built from a list of measured and predicted phases of these elements, in the same method. Most of those were relaxed by a learned potential and then loosely by DFT, which in a few left the potential's cell as it was.", "The energies of the metals with a U, and of O₂, F₂ and Cl₂, each have a shift that is fitted to measured formation enthalpies.", "A label such as Tl1 counts that element's sites, in the structure's order.", "The formation energy is relative to hcp Tl, fcc Ag, Cr's fitted energy and solid I₂.", "Our list of phases has no other structure of this formula, so none was compared.", "In our tests on five chlorides and bromides, the gap in r²SCAN with a U was up to 1.5 eV too narrow.", "With spin–orbit coupling a gap in r²SCAN+U+rVV10 is usually too narrow, so it needn't be nearer the real one than the gap without.", "r²SCAN+U+rVV10 can choose the wrong magnetic order, or give one to a crystal that really has none."], "structure": {"cell": {"a": 8.152, "c": 18.676}, "sites": [["Tl", "3a", 0, 0, 0], ["Tl", "3a", 0, 0, 0.4692], ["Ag", "3a", 0, 0, 0.1631], ["Cr", "3a", 0, 0, 0.7555], ["I", "9b", 0.0398, 0.6069, 0.5149], ["I", "9b", 0.1022, 0.3575, 0.3417]], "relaxed_in": "r²SCAN+U+rVV10 (U = 1 eV on Cr)", "before_relaxation": {"source": "a calculated one from the Alexandria database", "space_group": "R3", "cell": {"a": 8.233, "c": 19.877}, "sites": [["Tl", "3a", 0, 0, 0], ["Tl", "3a", 0, 0, 0.4666], ["Ag", "3a", 0, 0, 0.1678], ["Cr", "3a", 0, 0, 0.7657], ["I", "9b", 0.0403, 0.6068, 0.5199], ["I", "9b", 0.105, 0.365, 0.3554]]}}, "values": {"formation_energy_eV_per_atom": -0.523, "energy_above_hull_meV_per_atom": 57, "band_gap_eV": 0.93, "gap_is_direct": false, "least_direct_gap_eV": 1.16, "density_g_per_cm3": 6.16, "volume_Å3_per_atom": 35.82, "magnetic_order": "ferromagnetic", "kind_of_order_is_decided_in_this_method": true, "net_moment_μB_per_formula_unit": 3.0, "formation_energy_with_spin_orbit_eV_per_atom": -0.482, "band_gap_with_spin_orbit_eV": 0.75, "dimensions_of_bonding": 3, "is_polar": true, "nearest_neighbours_Å": {"Cr–I": 2.72, "Ag–I": 2.75, "Tl–Ag": 3.05, "Tl–I": 3.46}, "neighbours": {"Tl1": "1 Ag at 3.05 Å and 6 I (3 at 3.46 and 3 at 3.58 Å)", "Tl2": "6 I (3 at 3.48 and 3 at 3.53 Å)", "Ag": "3 I at 2.75 Å and 1 Tl at 3.05 Å [AgI₃, with angles of 118°]", "Cr": "6 I (3 at 2.72 and 3 at 2.79 Å) [CrI₆ octahedron, angles 86 to 93°]", "I1": "1 Ag at 2.75 Å, 1 Cr at 2.79 Å (Ag–I–Cr 125°) and 2 Tl at 3.48 and 3.58 Å", "I2": "1 Cr at 2.72 Å and 2 Tl at 3.46 and 3.53 Å"}, "lowest_mixture_of_other_formulas": [{"formula": "Tl2AgI3", "space_group": "R-3", "share_of_atoms": 0.6, "formation_energy_eV_per_atom": -0.59, "structure_is_from": "the Materials Project"}, {"formula": "CrI3", "space_group": "P3_112", "share_of_atoms": 0.4, "formation_energy_eV_per_atom": -0.566, "structure_is_from": "the Materials Project"}], "energy_above_that_mixture_meV_per_atom": 57}, "notes_on_the_results": {"notes": ["Through its 6 I, Tl1 shares a face with 1 Cr, and corners with 6 Tl (Tl–I–Tl 100 to 116°), 3 Ag and 3 Cr. Through its 6 I, Tl2 shares edges with 3 Cr, and corners with 6 Tl (Tl–I–Tl 100 to 116°) and 3 Ag. Through its 3 I, Ag shares corners with 6 Tl and 3 Cr. Through its 6 I, Cr shares a face with 1 Tl, edges with 3 Tl, and corners with 3 Tl and 3 Ag.", "Occupations of the d shells' natural orbitals, out of 1 for each spin, with U = 1 eV on Cr: Cr, majority 0.99 × 3, 0.52 × 2 and minority 0.24 × 2, 0.06 × 3.", "The band gap is indirect, from a point near k = (0.29, −0.22, 0.27) to the zone-boundary point k = (0, 0.5, 1). Both edges of the gap belong to the majority spin. The least direct gap within one spin lies at a point near k = (0.42, −0.39, 0.81). Here k is in the reciprocal axes of the conventional cell."]}, "run_times": {"relaxation_and_ground_state": ["The learned potential PET-OMat, first guess at the structure, which DFT may not use (10 atoms): 12 s on 4 vCPUs (AMD EPYC).", "Our DFT code, r²SCAN+U+rVV10 single point, 4 runs (10 atoms, spin-polarised): from 20 s (3×3×3 k-mesh, light settings) to 44 s (4×4×4 k-mesh, light settings) on 4 vCPUs (Intel Xeon), summing to 2.0 min.", "Our DFT code, r²SCAN+U+rVV10 single point, 4 runs (16 k-points, spin-polarised, light settings): from 7 s (20 atoms) to 3.0 min (40 atoms) on 16 vCPUs, summing to 4.2 min.", "Our DFT code, r²SCAN+U+rVV10 relaxation, 6 runs (spin-polarised): from 19 s (10 atoms, 3×3×3 k-mesh, 8 steps) to 6.4 min (40 atoms, 64 k-points, 2 steps) on 16 vCPUs (Intel Xeon), summing to 13 min.", "Our DFT code, r²SCAN+U+rVV10 single point with band energies, 4 runs (10 atoms, spin-polarised): from 15 s (50 k-points, bands at 16 k-points) to 51 s (256 k-points, bands at 57 k-points) on 16 vCPUs (Intel Xeon), summing to 2.4 min.", "Our DFT code, r²SCAN+U+rVV10+SOC single point with band energies, 2 runs (10 atoms, 50 k-points): 44 s (bands at 16 k-points) and 60 s (with a search for the band edges over many further k-points) on 16 vCPUs (Intel Xeon).", "Together these used 5.8 vCPU-hours."]}}